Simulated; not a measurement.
{"property": "binding energies and charge levels of a defect pair", "host": "α-quartz SiO₂", "formula": "SiO2", "space_group": "P3_221", "defect": "C on a site of Si next to S on a site of O", "symbol": "C_Si–S_O", "method": "The defects' values and the gaps are calculated by DFT, and not measured. The main ones are the hybrid HSE06's, with PBE0's and r²SCAN's beside them where those were obtained. The program is the DFT code, a plane-wave PAW code, at 420 eV, with one mean-value k-point in each supercell. In every functional the cell is held at r²SCAN's lattice, and the host's sites and the distances between them are r²SCAN's. At each charge r²SCAN relaxed many starts in the small cell (sites, bonds made or broken, spins and random moves), and the best of those in the main cell. HSE06 then relaxed the best few at the charges that might be stable, with further starts where a carrier might settle on one atom. PBE0, whose gap is wider, relaxed HSE06's lowest states again. Charged cells have Kumagai and Oba's correction (Phys. Rev. B 89, 195205), by our own code, with the static permittivity. Band edges are the perfect crystal's in the same functional, a hybrid's from a coarse mesh plus r²SCAN's change to a fine one, and they aren't shifted to the measured gap. As a check of the size, r²SCAN's lowest structures were relaxed again in the large cell. There is no spin–orbit coupling, dispersion term or vibrational energy. Each run's spin is collinear and fixed. Open shells with no net spin were tried only on dangling bonds in a covalent crystal, or where some moments had turned over by themselves. Holes on separate anions were mostly tried only with parallel spins, so their net spin is undecided.", "known_error": "Against 60 measured levels of pairs, most of them in Si and none a deep one in an oxide, this method's HSE06 missed by 0.09 eV on average and by at most 0.42, so close levels or spins may be in the wrong order, and 14 of the 60 came out metastable or at or beyond a band's edge. Against 18 measured binding energies HSE06 missed by 0.21 eV on average and by at most 0.74, nearly always binding too strongly. Other functionals' values weren't checked against measurements. Levels in wide-gap oxides and nitrides are probably less sure, since they move with the share of exact exchange. The large cell moved about 95% of r²SCAN's levels and bindings by 0.09 eV or less, though it tends to move a layered host's further. Searching 61 defects again, with three times the random moves, found a lower state in HSE06 for 5 of them, by 0.2 to 0.5 eV, and at 7 of 183 stable charges.", "definitions": "The two parts are nearest neighbours of their kinds of site, and an interstitial lies beside its partner or on an atom beside it. A binding energy is the separate parts' energy less the pair's, so it's positive where they attract. At a fixed charge the parts share it in the cheapest way that their counted states allow, which may leave a hole (h⁺) or an electron (e⁻) to the crystal. At a given Fermi level each has its own stable charge, and electrons come and go at that level. A neutral defect is the lowest of its neutral state and its charged ones with their carriers given to the crystal, at the band's edge or self-trapped. Each charge has the lowest sites, shape and spin that were found for it, so a level may join states on unlike sites. Levels are thermodynamic. Stable charges, structures and unlabelled values are HSE06's. A level at or just beyond an edge is of a localised state, and may lie inside the real gap, above all where HSE06's is too narrow. Another functional's values are for the same charges, from its own valence band, and may lie outside its own gap. They're left out where no such state was obtained in it, or its lowest isn't counted. A state isn't counted if a carrier has over 30% of its weight spread on the far half of the atoms, so shallow, hydrogen-like levels are missing, and such a donor or acceptor shows as charged across the gap. Nor is one in which the host breaks down at an extreme charge, by joining its anions with more holes than the parts bring or by further atoms leaving their sites, though most that have a milder charge's shape do count, as do most pairs with v_O at +2. Such states weren't searched in full. A state's energy is its cell's less the perfect cell's, with its electrons exchanged at the valence band's top and no reservoir for its atoms. Its nearest atoms are in Å from its middle. An atom's moment is the spin in its share of the cell, which can be a neighbour's dangling bond's. A small v is a vacancy.", "notes_with_values_in_HSE06_unless_they_name_another_method": ["Some of these results are doubtful; see the notes after them."], "band_gap_eV": {"HSE06": 7.78, "PBE0": 8.55, "r2SCAN": 6.6}, "binding_energies": {"at_fixed_charge": [{"reaction": "C_Si(+1) + S_O(+1) → C_Si–S_O(+2)", "doubt": "Undecided, since in HSE06 it would move by +0.8 eV with the rearranged states that aren't counted.", "binding_eV": {"HSE06": 1.84, "PBE0": 1.84, "r2SCAN": 1.78, "r2SCAN_in_the_large_cell": 1.69}}, {"reaction": "C_Si(0) + S_O(+1) → C_Si–S_O(+1)", "binding_eV": {"HSE06": 1.36, "PBE0": 1.37, "r2SCAN": 1.42, "r2SCAN_in_the_large_cell": 1.38}}, {"reaction": "C_Si(0) + S_O(0) → C_Si–S_O(0)", "binding_eV": {"HSE06": 0.91, "PBE0": 0.91, "r2SCAN": 0.97, "r2SCAN_in_the_large_cell": 0.95}}, {"reaction": "C_Si(0) + S_O(0) + e⁻ → C_Si–S_O(-1)", "binding_eV": {"HSE06": 1.46}}, {"reaction": "C_Si(-2) + S_O(0) → C_Si–S_O(-2)", "binding_eV": {"HSE06": 1.63, "PBE0": 1.63, "r2SCAN": 1.64, "r2SCAN_in_the_large_cell": 1.69}}], "by_fermi_level_in_HSE06": [{"fermi_level": "the valence band's top", "reaction": "C_Si(+1) + S_O(+2) + e⁻ → C_Si–S_O(+2)", "doubt": "Undecided, since in HSE06 it would move by -0.6 eV with the rearranged states that aren't counted.", "binding_eV": {"HSE06": 1.8}}, {"fermi_level": "mid-gap", "reaction": "C_Si(0) + S_O(0) → C_Si–S_O(0)", "binding_eV": {"HSE06": 0.91}}, {"fermi_level": "the conduction band's bottom", "reaction": "C_Si(-2) + S_O(0) → C_Si–S_O(-2)", "binding_eV": {"HSE06": 1.63}}], "between_neutral_defects_in_HSE06": {"binding_eV": {"HSE06": 0.91}, "with_their_carriers_in_the_crystal": []}}, "stable_charges_in_HSE06": [2, 1, 0, -1, -2], "charge_transition_levels": [{"transition": "(+2/+1)", "above_valence_band_eV": {"HSE06": 1.29, "PBE0": 1.67, "r2SCAN": 0.41, "r2SCAN_in_the_large_cell": 0.34}, "below_conduction_band_in_HSE06_eV": 6.5}, {"transition": "(+1/0)", "above_valence_band_eV": {"HSE06": 2.0, "PBE0": 2.4, "r2SCAN": 1.22, "r2SCAN_in_the_large_cell": 1.21}, "below_conduction_band_in_HSE06_eV": 5.78}, {"transition": "(0/-1)", "above_valence_band_eV": {"HSE06": 7.24, "PBE0": 7.63, "r2SCAN": 6.21, "r2SCAN_in_the_large_cell": 6.23}, "below_conduction_band_in_HSE06_eV": 0.55}, {"transition": "(-1/-2)", "above_valence_band_eV": {"HSE06": 7.28, "PBE0": 7.68, "r2SCAN": 6.36, "r2SCAN_in_the_large_cell": 6.33}, "below_conduction_band_in_HSE06_eV": 0.5}], "parts_alone": {"C_Si": {"stable_charges_in_HSE06": [1, 0, -2], "charge_transition_levels": [{"transition": "(+1/0)", "above_valence_band_eV": {"HSE06": 0.8, "PBE0": 1.2, "r2SCAN": 0.06, "r2SCAN_in_the_large_cell": 0.04}, "below_conduction_band_in_HSE06_eV": 6.98}, {"transition": "(0/-2)", "above_valence_band_eV": {"HSE06": 7.62, "PBE0": 8.01, "r2SCAN": 6.61, "r2SCAN_in_the_large_cell": 6.65}, "below_conduction_band_in_HSE06_eV": 0.16}], "levels_of_metastable_charges_between": [{"transition": "(-1/-2)", "above_valence_band_eV": {"HSE06": 7.36, "PBE0": 7.76, "r2SCAN": 6.46, "r2SCAN_in_the_large_cell": 6.46}, "below_conduction_band_in_HSE06_eV": 0.42}]}, "S_O": {"stable_charges_in_HSE06": [2, 1, 0], "charge_transition_levels": [{"transition": "(+2/+1)", "above_valence_band_eV": {"HSE06": 0.05, "PBE0": 0.44, "r2SCAN": -0.95, "r2SCAN_in_the_large_cell": -1.18}, "below_conduction_band_in_HSE06_eV": 7.74}, {"transition": "(+1/0)", "above_valence_band_eV": {"HSE06": 1.55, "PBE0": 1.94, "r2SCAN": 0.78, "r2SCAN_in_the_large_cell": 0.77}, "below_conduction_band_in_HSE06_eV": 6.23}], "levels_at_or_just_beyond_an_edge_in_HSE06": [{"transition": "(0/-1)", "above_valence_band_eV": {"HSE06": 8.1, "PBE0": 8.5, "r2SCAN": 7.15, "r2SCAN_in_the_large_cell": 7.15}, "below_conduction_band_in_HSE06_eV": -0.31, "below_conduction_band_in_PBE0_eV": 0.05}]}}, "states": [{"method": "HSE06", "charge": 4, "stable_for_fermi_levels_eV": null, "net_spin_μB": 0, "structure": "One C lies 0.60 Å from a 4-fold site of Si, with 3 O at 1.27 to 1.28 Å. One S lies between the sites, with 2 O at 1.71 to 1.73 Å and 1 Si at 2.57 Å. A 2-fold site of O is empty, 2.22 Å from the C and 2.36 Å from the S. Those two atoms are 4.10 Å apart.", "energy_eV": {"HSE06": 55.572}, "of_which_Kumagai_Oba_correction_eV": 5.493}, {"method": "HSE06", "charge": 3, "stable_for_fermi_levels_eV": null, "net_spin_μB": 1, "structure": "One Si lies between the sites, with 3 O at 1.56 to 1.78 Å and 1 S at 2.31 Å. One C lies 0.79 Å from a 4-fold site of Si, with 3 O at 1.26 to 1.29 Å. One S lies 0.93 Å from a 2-fold site of O, with 1 O at 1.55 Å and 1 Si at 2.31 Å. A 4-fold site of Si is empty, 1.40 Å from the Si, 3.81 Å from the C and 1.26 Å from the S. Its largest moments, in μB, are 0.70 on S and 0.21 on O.", "energy_eV": {"HSE06": 54.687}, "of_which_Kumagai_Oba_correction_eV": 3.17}, {"method": "HSE06", "charge": 2, "stable_for_fermi_levels_eV": [0.0, 1.29], "net_spin_μB": 0, "structure": "One S lies between the sites, with 1 O at 1.59 Å, 1 C at 1.83 Å and 1 Si at 2.51 Å. One C lies 0.69 Å from a 4-fold site of Si, with 2 O at 1.24 to 1.25 Å and 1 S at 1.83 Å. A 2-fold site of O is empty, 1.02 Å from the S and 1.92 Å from the C. Those two atoms are 1.83 Å apart.", "energy_eV": {"HSE06": 54.301}, "of_which_Kumagai_Oba_correction_eV": 1.482, "nearest_atoms": ["S -0.09 -0.73 -0.14", "C 0.71 0.89 -0.39", "O 0.27 1.72 -1.21", "O 1.79 1.07 0.21", "O -0.05 -1.13 -1.68", "Si -2.19 -0.03 1.04", "O -1.60 1.08 1.99"], "next_state_found": {"method": "HSE06", "higher_by_eV": {"HSE06": 0.27}, "net_spin_μB": 0, "structure": "One C lies 0.82 Å from a 4-fold site of Si, with 3 O at 1.27 to 1.28 Å. One S lies between the sites, with 1 O at 1.77 Å and 1 Si at 2.20 Å. A 2-fold site of O is empty, 2.43 Å from the C and 1.03 Å from the S. Those two atoms are 2.88 Å apart."}}, {"method": "HSE06", "charge": 1, "stable_for_fermi_levels_eV": [1.29, 2.0], "net_spin_μB": 1, "structure": "One C lies 0.92 Å from a 4-fold site of Si, with 3 O at 1.27 to 1.28 Å. One S lies 0.55 Å from a 2-fold site of O, with 1 Si at 2.09 Å and 1 C at 2.71 Å. Those two atoms are 2.71 Å apart. Its largest moments, in μB, are 0.87 on S.", "energy_eV": {"HSE06": 55.586}, "of_which_Kumagai_Oba_correction_eV": 0.372, "nearest_atoms": ["C -1.14 -0.55 -0.48", "S 1.14 0.55 0.48", "O -0.53 -1.29 -1.32", "O -1.43 0.66 -0.78", "O -1.56 -1.04 0.62", "Si 2.28 -0.55 1.85"], "next_state_found": {"method": "HSE06", "higher_by_eV": {"HSE06": 0.05}, "net_spin_μB": 1, "structure": "One S lies 0.63 Å from a 2-fold site of O, with 1 Si at 2.08 Å. One C lies 0.78 Å from a 4-fold site of Si, with 3 O at 1.27 to 1.28 Å. Those two atoms are 2.71 Å apart. Its largest moments, in μB, are 0.86 on S."}}, {"method": "HSE06", "charge": 0, "stable_for_fermi_levels_eV": [2.0, 7.24], "net_spin_μB": 0, "structure": "One S lies 0.62 Å from a 2-fold site of O, with 1 C at 1.85 Å, 1 Si at 2.09 Å and 2 O at 2.60 to 2.62 Å. One C lies on a 4-fold site of Si, with 3 O at 1.37 to 1.38 Å and 1 S at 1.85 Å. Those two atoms are 1.85 Å apart.", "energy_eV": {"HSE06": 57.587}, "of_which_Kumagai_Oba_correction_eV": 0, "nearest_atoms": ["S -0.48 -0.51 0.60", "C 0.48 0.51 -0.60", "O -0.10 1.71 -0.91", "O 1.72 0.74 -0.04", "O 0.59 -0.25 -1.75", "Si -2.26 0.32 1.32"], "next_state_found": {"method": "HSE06", "higher_by_eV": {"HSE06": 0.02}, "net_spin_μB": 0, "structure": "One C lies 0.32 Å from a 4-fold site of Si, with 3 O at 1.37 to 1.38 Å and 1 S at 1.86 Å. One S lies 0.51 Å from a 2-fold site of O, with 1 C at 1.86 Å, 1 Si at 2.11 Å and 3 O at 2.50 to 2.72 Å. Those two atoms are 1.86 Å apart."}}, {"method": "HSE06", "charge": -1, "stable_for_fermi_levels_eV": [7.24, 7.28], "net_spin_μB": 1, "structure": "One C lies between the sites, with 3 O at 1.33 to 1.36 Å. One S lies 0.56 Å from a 2-fold site of O, with 1 Si at 1.98 Å. A 4-fold site of Si is empty, 1.24 Å from the C and 1.83 Å from the S. Those two atoms are 3.05 Å apart. Its largest moments, in μB, are 0.65 on C and 0.10 on O.", "energy_eV": {"HSE06": 64.823}, "of_which_Kumagai_Oba_correction_eV": 0.362, "nearest_atoms": ["C -1.26 0.48 0.46", "S 1.46 -0.59 -0.41", "O -0.43 1.24 1.17", "O -1.36 0.81 -0.86", "O -1.14 -0.86 0.66", "Si 2.43 0.31 -1.88"], "next_state_found": {"method": "HSE06", "higher_by_eV": {"HSE06": 0.05}, "net_spin_μB": 1, "structure": "One C lies 0.86 Å from a 4-fold site of Si, with 2 O at 1.33 to 1.36 Å and 1 S at 1.75 Å. One S lies 0.47 Å from a 2-fold site of O, with 1 C at 1.75 Å, 1 Si at 2.10 Å and 3 O at 2.56 to 2.67 Å. Those two atoms are 1.75 Å apart. Its largest moments, in μB, are 0.67 on C."}}, {"method": "HSE06", "charge": -2, "stable_for_fermi_levels_eV": [7.28, 7.78], "net_spin_μB": 0, "structure": "One C lies between the sites, with 3 O at 1.43 to 1.47 Å. One S lies 0.64 Å from a 2-fold site of O, with 1 Si at 1.97 Å. A 4-fold site of Si is empty, 1.55 Å from the C and 1.89 Å from the S. Those two atoms are 3.41 Å apart.", "energy_eV": {"HSE06": 72.104}, "of_which_Kumagai_Oba_correction_eV": 1.397, "nearest_atoms": ["C -1.42 0.59 0.60", "S 1.53 -0.70 -0.52", "O -0.22 1.19 1.08", "O -1.34 0.84 -0.84", "O -1.12 -0.84 0.66", "Si 2.50 0.28 -1.92"], "next_state_found": {"method": "HSE06", "higher_by_eV": {"HSE06": 0.12}, "net_spin_μB": 0, "structure": "One S lies 0.79 Å from a 2-fold site of O, with 1 Si at 1.99 Å. One C lies between the sites, with 3 O at 1.41 to 1.46 Å and 1 Si at 1.95 Å. A 4-fold site of Si is empty, 1.98 Å from the S and 1.19 Å from the C. Those two atoms are 3.16 Å apart."}}, {"method": "HSE06", "charge": -3, "stable_for_fermi_levels_eV": null, "net_spin_μB": 1, "structure": "One C lies between the sites, with 2 O at 1.36 to 1.39 Å and 1 Si at 1.96 Å. One S lies 0.59 Å from a 2-fold site of O, with 1 Si at 1.98 Å. A 4-fold site of Si is empty, 2.18 Å from the C and 1.76 Å from the S. Those two atoms are 3.65 Å apart. Its largest moments, in μB, are 0.69 on C and 0.11 on O.", "energy_eV": {"HSE06": 80.113}, "of_which_Kumagai_Oba_correction_eV": 2.964}, {"method": "HSE06", "charge": -4, "stable_for_fermi_levels_eV": null, "net_spin_μB": 0, "structure": "One O lies between the sites, with 1 C at 1.47 Å and 1 Si at 1.59 Å. One C lies between the sites, with 1 O at 1.47 Å, 1 S at 1.84 Å and 2 Si at 1.97 to 2.06 Å. One S lies between the sites, with 1 C at 1.84 Å, 1 Si at 2.05 Å and 1 O at 2.59 Å. A 4-fold site of Si is empty, 2.78 Å from the O, 2.70 Å from the C and 1.35 Å from the S. A 2-fold site of O is empty, 1.34 Å from the O, 1.95 Å from the C and 1.89 Å from the S. A 2-fold site of O is empty, 3.56 Å from the O, 2.87 Å from the C and 1.08 Å from the S.", "energy_eV": {"HSE06": 89.232}, "of_which_Kumagai_Oba_correction_eV": 5.243}], "search": {"charges_tried": [-4, -3, -2, -1, 0, 1, 2, 3, 4], "r2SCAN_relaxations_in_the_small_cell": 515, "r2SCAN_relaxations_in_the_main_cell": 82, "HSE06_relaxations": 42}, "host_crystal": {"lattice": "relaxed in r²SCAN", "primitive_cell_Å": ["4.9208 0.0000 0.0000", "-2.4604 4.2615 0.0000", "0.0000 0.0000 5.4165"], "atoms_Å": ["Si 2.3079 0.0000 3.6110", "Si -1.1539 1.9987 1.8055", "Si 1.3064 2.2628 0.0000", "O -1.0889 3.1153 2.9720", "O 0.3069 1.7608 1.1665", "O 0.7820 3.6469 4.7775", "O 3.2424 0.6146 2.4444", "O 1.3715 1.1462 4.2499", "O 2.7673 2.5007 0.6389"], "static_permittivity_in_r2SCAN_xx_yy_zz": [4.4, 4.4, 4.6], "supercells": {"small": {"atoms": 72, "nearest_image_Å": 10.1}, "main": {"atoms": 144, "nearest_image_Å": 13, "matrix": [[-2, 1, 0], [-2, -3, 0], [2, 1, 2]], "k_point": [0.23, -0.23, -0.25]}, "large": {"atoms": 288, "nearest_image_Å": 16.9}}}, "notes_on_the_results": {"notes_with_values_in_HSE06_unless_they_name_another_method": ["C_Si–S_O(-2) is metastable: in r²SCAN the same atoms are 0.12 eV lower as another defect, which isn't counted and wasn't itself searched. There: One O lies between the sites, with 1 C at 1.38 Å and 1 Si at 1.64 Å. One O lies between the sites, with 1 C at 1.20 Å, 5 O at 2.24 to 2.85 Å and 1 Si at 2.71 Å. One S lies 0.57 Å from a 2-fold site of O, with 1 Si at 1.99 Å. One C lies 0.60 Å from a 2-fold site of O, with 2 O at 1.20 to 1.38 Å and 1 Si at 1.90 Å. A 2-fold site of O is empty, 1.50 Å from the O, 2.69 Å from the O and 2.45 Å from the S. A 4-fold site of Si is empty, 1.91 Å from the O, 2.05 Å from the O and 1.68 Å from the S. The two empty sites are 1.61 Å apart.", "C_Si–S_O(-2) has more electrons than such parts usually hold, near the conduction band, so some may be the host's own.", "In r²SCAN, at some Fermi levels, the atoms of C_Si–S_O are lower as another defect of charge -2, which isn't counted. There: One O lies between the sites, with 1 C at 1.38 Å and 1 Si at 1.64 Å. One O lies between the sites, with 1 C at 1.20 Å, 5 O at 2.24 to 2.85 Å and 1 Si at 2.71 Å. One S lies 0.57 Å from a 2-fold site of O, with 1 Si at 1.99 Å. One C lies 0.60 Å from a 2-fold site of O, with 2 O at 1.20 to 1.38 Å and 1 Si at 1.90 Å. A 2-fold site of O is empty, 1.50 Å from the O, 2.69 Å from the O and 2.45 Å from the S. A 4-fold site of Si is empty, 1.91 Å from the O, 2.05 Å from the O and 1.68 Å from the S. The two empty sites are 1.61 Å apart.", "C_Si–S_O(-3) has a state in which atoms of the host have left their sites, which isn't counted, whether the host or a guest holds the further electrons. It would lie under the more positive charges for a Fermi level above 7.71 eV.", "C_Si–S_O(-2) has a state in which atoms of the host have left their sites, which isn't counted, whether the host or a guest holds the further electrons. It would lie under the more positive charges for a Fermi level above 7.11 eV. The state that is given lies 0.29 eV above it.", "C_Si–S_O(+2) has a state in which atoms of the host have joined or left their sites, which isn't counted, whether the host or a guest holds the further holes. It would lie under the less positive charges for a Fermi level below 2.05 eV. The state that is given lies 0.81 eV above it.", "C_Si–S_O(+3) has a state in which atoms of the host have joined or left their sites, which isn't counted, whether the host or a guest holds the further holes. It would lie under the less positive charges for a Fermi level below 0.24 eV.", "C_Si–S_O(+4) has a state in which atoms of the host have joined or left their sites, which isn't counted, whether the host or a guest holds the further holes. It would lie under the less positive charges for a Fermi level below 0.17 eV.", "C_Si(-2) has more electrons than such parts usually hold, near the conduction band, so some may be the host's own.", "C_Si(-2) has a state in which atoms of the host have left their sites, which isn't counted, whether the host or a guest holds the further electrons. It would lie under the more positive charges for a Fermi level above 7.39 eV. The state that is given lies 0.45 eV above it.", "C_Si(+2) has a state in which atoms of the host have joined or left their sites, which isn't counted, whether the host or a guest holds the further holes. It would lie under the less positive charges for a Fermi level below 0.59 eV.", "S_O(+2) moves, in r²SCAN, by +0.23 eV in the large cell, so its energy isn't converged with the size.", "As the cell gives it, S_O would also take the charge -2 within 0.3 eV of the conduction band. That isn't counted, as those electrons may be the host's own, and so may those of any level as near to that band.", "S_O(-2) has a state in which atoms of the host have left their sites to take the further electrons, which isn't counted. It would lie under the more positive charges for a Fermi level above 7.66 eV.", "S_O(+2) has a state in which atoms of the host have joined or left their sites, which isn't counted, whether the host or a guest holds the further holes. It would lie under the less positive charges for a Fermi level below 0.45 eV. The state that is given lies 0.40 eV above it.", "S_O(+3) has a state in which atoms of the host have joined or left their sites, which isn't counted, whether the host or a guest holds the further holes. It would lie under the less positive charges for a Fermi level below 0.45 eV.", "S_O(+4) has a state in which atoms of the host have joined or left their sites, which isn't counted, whether the host or a guest holds the further holes. It would lie under the less positive charges for a Fermi level below 0.17 eV."]}, "run_times": ["search of many r²SCAN relaxations, four at a time, in the small cell, 11 runs (72 atoms): 635 to 1,218 s each on 16 vCPUs (AMD EPYC).", "r²SCAN relaxation, in the main cell, 86 runs: 29 to 330 s each on 8 vCPUs (AMD EPYC, Intel Xeon).", "HSE06 band edges, in the primitive cell (9 atoms): 14 s on 32 vCPUs (AMD EPYC).", "r²SCAN band edges, in the primitive cell, 2 runs (9 atoms): 5 to 16 s each on 32 vCPUs (AMD EPYC).", "HSE06 relaxation, in the main cell, 43 runs: 5 to 16 s each on one H100.", "r²SCAN relaxation, in the large cell: 27 s on 32 vCPUs (AMD EPYC).", "r²SCAN relaxation, in the large cell, 5 runs: 6 to 9 s each on one H100.", "PBE0 relaxation, in the main cell, 6 runs: 5 to 8 s each on one H100.", "PBE0 band edges, in the primitive cell (9 atoms): 12 s on 32 vCPUs (AMD EPYC)."]}